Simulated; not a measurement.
{"material": "amorphous La₀.₆Ga₀.₄O₁.₅ on Si", "family": "amorphous insulators on silicon, germanium and other cubic channels", "design": {"channel": "Si", "host": "La", "guest": "Ga", "share": 0.4, "nitrogen": 0}, "what": "one periodic stack of amorphous La₀.₆Ga₀.₄O₁.₅ and Si(001), with two interfaces", "formula": "Ga18La26O82Si88", "method": "A stack is periodic, with two abrupt interfaces on Si(001), and has no native oxide, interlayer, hydrogen or fixed charge. The insulator has just enough extra anions to take the electrons of the faces' cut bonds. The insulator was melted and quenched between the faces by the learned potential PET-MAD, with every mass set to 25 u, under restraints that keep the channel whole, its back bonds free of anions, the anions apart and the film unpolarised. Then r²SCAN relaxed it for up to about eight steps at one k-point, with the channel's inner planes held, and lined up the two sides by the potentials at their atoms. The insulator's edges are medians over 6 cells of the glass alone, which PET-MAD quenched and r²SCAN relaxed. They are from PBE0 with 1/ε∞ of exact exchange, in one snapshot of PET-MAD's zero-point and 300 K vibrations. The channel's edges are HSE06's at r²SCAN's lattice, with the valence edge raised as spin–orbit coupling raises r²SCAN's. The code is our DFT code, but for the channel's lattice and spin–orbit shift and the glass's ε∞, which are VASP's.", "check_against_measurements": {"summary": "This method failed its check, against internal photoemission from one group on 12 channels and photoemission from seven groups on silicon. Between channels, a change in the insulator's conduction edge over the channel's valence edge was 0.68 eV off (root mean square), where 0.5 was allowed and predicting no change gives 0.70. A change of insulator was 0.69 eV off for electrons, against 0.64, and 0.87 for holes, against 0.92. Without silica, both were about twice as far off as predicting no change. Against internal photoemission, the conduction edges of insulators other than silica lay 0.5 eV too low on silicon, on average, and 0.5 eV too high on germanium. Barriers for holes were 0.7 eV too high on average, and Al₂O₃'s and HfO₂'s on silicon 0.9 to 2.3 eV too high. Nine of the alloy channels weren't compared, SiGe among them. The channel's gap, which the barrier for electrons subtracts, is unchecked, as are the density, the permittivity and the bonds.", "properties": {}}, "caveats": ["The potential feels no long-range field, and it sets where the ions near the interface end up, and so the interface's dipole. Melting eight pairs again in r²SCAN moved their mean barriers by up to 0.7 eV, and the standard errors leave that out.", "A stack has a gap if r²SCAN gives it over 0.3 eV at its one k-point. The others are averaged in, and the mean is unsound if they are the majority.", "By our own rule, a cell is partly crystallised if its cations' strongest Bragg peak is over half a perfect crystal's. Glassy ones have 0.15 to 0.4 of it, and some lie between.", "The hybrid's gaps of these glasses can miss those of real films by about 2 eV either way. Silica's is 9.9 eV against a measured 8.9 (Afanas'ev and Stesmans, 2000)."], "against_photoemission": "This very pair wasn't compared. In the check's AlLaO₃ on Si, the insulator's conduction edge over the channel's valence edge is within 0.1 eV of one group's measured value, and the barrier for holes is 0.36 eV above what follows from that group's gap of the insulator. In the check's LaLuO₃ on Si, the insulator's conduction edge over the channel's valence edge is 0.12 eV below one group's measured value, and the barrier for holes is 0.21 eV above what follows from that group's gap of the insulator. In the check's LaScO₃ on Si, the insulator's conduction edge over the channel's valence edge is 0.18 eV below one group's measured value, and the barrier for holes is within 0.1 eV of what follows from that group's gap of the insulator. This design may miss by another amount.", "this_stack": {"electron_barrier_ev": 1.588, "hole_barrier_ev": 2.654, "r2scan_gap_at_one_k_point_ev": 1.18}, "mean_of_all_stacks": {"electron_barrier_ev": 1.257, "hole_barrier_ev": 2.986, "percent_with_a_gap": 100.0}, "partly_crystallised": false, "strongest_bragg_peak_of_the_cations": 0.309, "mean_atom_of_the_channel_faces": {"bonds_to_insulator_anions": 2.0, "bonds_to_insulator_cations": 0.0, "bonds_along_the_face": 0.0, "share_with_under_four_bonds": 0.0}, "largest_force_left_ev_angstrom": 0.126, "quench_ps": 13.8, "structure_from_learned_potential": {"lattice_angstrom": [[10.88, 0.0, 0.0], [0.0, 10.88, 0.0], [0.0, 0.0, 31.578]], "sites_fractional": [["Si", 0.9772, 0.9659, 0.4308], ["Si", 0.2558, 0.2793, 0.4279], ["Si", 0.021, 0.52, 0.4303], ["Si", 0.2283, 0.7371, 0.4301], ["Si", 0.5343, 0.0213, 0.4301], ["Si", 0.7331, 0.234, 0.4327], ["Si", 0.478, 0.4673, 0.4336], ["Si", 0.7689, 0.7603, 0.4324], ["Si", 0.1227, 0.383, 0.3844], ["Si", 0.3754, 0.1262, 0.3899], ["Si", 0.121, 0.8714, 0.3857], ["Si", 0.3784, 0.6242, 0.3912], ["Si", 0.6227, 0.3704, 0.3887], ["Si", 0.8756, 0.1221, 0.3907], ["Si", 0.632, 0.8735, 0.3879], ["Si", 0.8746, 0.623, 0.3883], ["Si", 0.9978, 0.2481, 0.3455], ["Si", 0.2506, 0.0006, 0.3456], ["Si", 0.9969, 0.7464, 0.3435], ["Si", 0.2542, 0.5052, 0.3441], ["Si", 0.4987, 0.2486, 0.3446], ["Si", 0.7528, 0.0013, 0.3447], ["Si", 0.5003, 0.7502, 0.3462], ["Si", 0.748, 0.4979, 0.3458], ["Si", 0.125, 0.125, 0.3015], ["Si", 0.375, 0.375, 0.3015], ["Si", 0.125, 0.625, 0.3015], ["Si", 0.375, 0.875, 0.3015], ["Si", 0.625, 0.125, 0.3015], ["Si", 0.875, 0.375, 0.3015], ["Si", 0.625, 0.625, 0.3015], ["Si", 0.875, 0.875, 0.3015], ["Si", 0.0, 0.0, 0.2584], ["Si", 0.25, 0.25, 0.2584], ["Si", 0.0, 0.5, 0.2584], ["Si", 0.25, 0.75, 0.2584], ["Si", 0.5, 0.0, 0.2584], ["Si", 0.75, 0.25, 0.2584], ["Si", 0.5, 0.5, 0.2584], ["Si", 0.75, 0.75, 0.2584], ["Si", 0.125, 0.375, 0.2153], ["Si", 0.375, 0.125, 0.2153], ["Si", 0.125, 0.875, 0.2153], ["Si", 0.375, 0.625, 0.2153], ["Si", 0.625, 0.375, 0.2153], ["Si", 0.875, 0.125, 0.2153], ["Si", 0.625, 0.875, 0.2153], ["Si", 0.875, 0.625, 0.2153], ["Si", 0.0, 0.25, 0.1723], ["Si", 0.25, 0.0, 0.1723], ["Si", 0.0, 0.75, 0.1723], ["Si", 0.25, 0.5, 0.1723], ["Si", 0.5, 0.25, 0.1723], ["Si", 0.75, 0.0, 0.1723], ["Si", 0.5, 0.75, 0.1723], ["Si", 0.75, 0.5, 0.1723], ["Si", 0.125, 0.125, 0.1292], ["Si", 0.375, 0.375, 0.1292], ["Si", 0.125, 0.625, 0.1292], ["Si", 0.375, 0.875, 0.1292], ["Si", 0.625, 0.125, 0.1292], ["Si", 0.875, 0.375, 0.1292], ["Si", 0.625, 0.625, 0.1292], ["Si", 0.875, 0.875, 0.1292], ["Si", 0.9978, 0.0011, 0.0844], ["Si", 0.2511, 0.2484, 0.0843], ["Si", 0.0048, 0.4949, 0.0861], ["Si", 0.2485, 0.7499, 0.0865], ["Si", 0.4983, 0.0025, 0.0874], ["Si", 0.743, 0.2589, 0.0845], ["Si", 0.5018, 0.4977, 0.083], ["Si", 0.7511, 0.7501, 0.0855], ["Si", 0.126, 0.3692, 0.0396], ["Si", 0.3819, 0.1266, 0.0415], ["Si", 0.127, 0.8733, 0.0414], ["Si", 0.3683, 0.6222, 0.0427], ["Si", 0.626, 0.3821, 0.0338], ["Si", 0.8683, 0.1319, 0.0433], ["Si", 0.6222, 0.8793, 0.0448], ["Si", 0.8784, 0.6196, 0.0443], ["Si", 0.9752, 0.2679, 0.9975], ["Si", 0.2803, 0.9785, 0.0003], ["Si", 0.0231, 0.7169, 0.0014], ["Si", 0.2328, 0.5124, 0.9966], ["Si", 0.5158, 0.2302, 0.9926], ["Si", 0.7223, 0.0261, 0.002], ["Si", 0.4797, 0.7683, 0.0043], ["Si", 0.7853, 0.4922, 0.9925], ["La", 0.1107, 0.5957, 0.5265], ["O", 0.749, 0.8502, 0.6141], ["O", 0.292, 0.4751, 0.9507], ["O", 0.2227, 0.468, 0.6774], ["La", 0.2307, 0.1549, 0.6046], ["O", 0.5914, 0.5985, 0.5557], ["O", 0.3424, 0.9869, 0.624], ["O", 0.6757, 0.8855, 0.8675], ["O", 0.8909, 0.0276, 0.8837], ["O", 0.5956, 0.6305, 0.8694], ["La", 0.8505, 0.3784, 0.7927], ["Ga", 0.7146, 0.2722, 0.5979], ["O", 0.3541, 0.0673, 0.7173], ["O", 0.0485, 0.3983, 0.7478], ["La", 0.0146, 0.2171, 0.8739], ["O", 0.3717, 0.8413, 0.8705], ["Ga", 0.5805, 0.5079, 0.7341], ["O", 0.0436, 0.0054, 0.475], ["Ga", 0.3868, 0.4206, 0.665], ["O", 0.1261, 0.6283, 0.4443], ["O", 0.487, 0.9617, 0.4744], ["O", 0.3862, 0.2686, 0.6388], ["O", 0.0611, 0.003, 0.7273], ["Ga", 0.9586, 0.0172, 0.7744], ["O", 0.1108, 0.2169, 0.6781], ["Ga", 0.1891, 0.6179, 0.6513], ["O", 0.7594, 0.6037, 0.6419], ["O", 0.1675, 0.0162, 0.5476], ["O", 0.537, 0.6534, 0.7031], ["O", 0.7909, 0.9569, 0.9638], ["La", 0.9716, 0.6697, 0.7459], ["O", 0.3816, 0.1483, 0.5386], ["Ga", 0.7808, 0.458, 0.6689], ["O", 0.1801, 0.2275, 0.4681], ["La", 0.532, 0.1759, 0.6852], ["La", 0.7451, 0.49, 0.5193], ["O", 0.63, 0.1288, 0.4478], ["O", 0.9525, 0.433, 0.6545], ["O", 0.8546, 0.5821, 0.8011], ["La", 0.2801, 0.8348, 0.578], ["O", 0.8932, 0.0649, 0.5428], ["O", 0.0408, 0.795, 0.55], ["O", 0.7457, 0.4696, 0.7263], ["Ga", 0.4299, 0.9979, 0.7669], ["O", 0.1169, 0.9391, 0.8808], ["O", 0.651, 0.1133, 0.6101], ["La", 0.7199, 0.7399, 0.8163], ["O", 0.236, 0.2549, 0.8866], ["O", 0.7816, 0.5664, 0.9484], ["O", 0.0698, 0.7119, 0.6784], ["La", 0.0137, 0.9824, 0.949], ["O", 0.6296, 0.9733, 0.6881], ["Ga", 0.5406, 0.5045, 0.8371], ["O", 0.6209, 0.1236, 0.9821], ["O", 0.1111, 0.5813, 0.6017], ["La", 0.6961, 0.0878, 0.8461], ["O", 0.4806, 0.3877, 0.7124], ["La", 0.9234, 0.7263, 0.6157], ["La", 0.3369, 0.0527, 0.8851], ["Ga", 0.4795, 0.2534, 0.8055], ["O", 0.8849, 0.3811, 0.9825], ["O", 0.531, 0.5028, 0.4796], ["O", 0.3446, 0.8303, 0.7524], ["O", 0.3759, 0.8671, 0.986], ["La", 0.4946, 0.7238, 0.5003], ["O", 0.0132, 0.2003, 0.9539], ["La", 0.2035, 0.4775, 0.8169], ["O", 0.3033, 0.0312, 0.8059], ["O", 0.857, 0.3262, 0.5726], ["O", 0.0955, 0.9835, 0.6364], ["O", 0.1859, 0.6376, 0.8719], ["Ga", 0.9629, 0.8921, 0.8599], ["O", 0.687, 0.3301, 0.6511], ["Ga", 0.9856, 0.4329, 0.5942], ["O", 0.4523, 0.2645, 0.9477], ["La", 0.3869, 0.6688, 0.9061], ["O", 0.0236, 0.4249, 0.8515], ["O", 0.4481, 0.518, 0.6237], ["O", 0.3244, 0.6227, 0.537], ["La", 0.7246, 0.7746, 0.9275], ["O", 0.5408, 0.1346, 0.7685], ["O", 0.5264, 0.6024, 0.7836], ["Ga", 0.0763, 0.3791, 0.6912], ["O", 0.1566, 0.6499, 0.78], ["Ga", 0.3486, 0.3518, 0.9125], ["O", 0.569, 0.8793, 0.7704], ["O", 0.799, 0.7926, 0.7425], ["Ga", 0.0098, 0.0733, 0.6748], ["O", 0.2284, 0.031, 0.9563], ["O", 0.7901, 0.2957, 0.4745], ["O", 0.0295, 0.1515, 0.8008], ["Ga", 0.7094, 0.9329, 0.7371], ["O", 0.3113, 0.7323, 0.6422], ["O", 0.9657, 0.7662, 0.9569], ["La", 0.4351, 0.4373, 0.5574], ["O", 0.3293, 0.3163, 0.7906], ["O", 0.9098, 0.5632, 0.5618], ["Ga", 0.7382, 0.9952, 0.6413], ["Ga", 0.0099, 0.9527, 0.5346], ["O", 0.8904, 0.7436, 0.8744], ["O", 0.3993, 0.4644, 0.8688], ["La", 0.274, 0.0378, 0.4857], ["La", 0.2168, 0.82, 0.8193], ["O", 0.9891, 0.8688, 0.8025], ["O", 0.8188, 0.2575, 0.8499], ["O", 0.7112, 0.6959, 0.4737], ["O", 0.8484, 0.0848, 0.6711], ["O", 0.363, 0.3737, 0.4448], ["La", 0.2445, 0.8987, 0.6852], ["O", 0.4816, 0.8591, 0.5561], ["O", 0.1219, 0.6118, 0.9816], ["O", 0.8729, 0.8647, 0.4452], ["O", 0.7916, 0.0392, 0.774], ["O", 0.6119, 0.3156, 0.5534], ["La", 0.2003, 0.1829, 0.7565], ["La", 0.9785, 0.2362, 0.5123], ["La", 0.0014, 0.5828, 0.9022], ["O", 0.1053, 0.3459, 0.5639], ["O", 0.6014, 0.3784, 0.8056], ["O", 0.5369, 0.7113, 0.9612], ["O", 0.2743, 0.8048, 0.473], ["La", 0.5645, 0.0671, 0.543], ["Ga", 0.4835, 0.74, 0.7485], ["O", 0.4957, 0.1703, 0.8566], ["La", 0.5725, 0.6973, 0.6254], ["O", 0.9809, 0.4698, 0.4767]]}, "structure_after_r2scan": {"lattice_angstrom": [[10.88, 0.0, 0.0], [0.0, 10.88, 0.0], [0.0, 0.0, 31.578]], "sites_fractional": [["Si", 0.9744, 0.9647, 0.4307], ["Si", 0.2548, 0.2776, 0.4275], ["Si", 0.02, 0.5191, 0.4307], ["Si", 0.2265, 0.7356, 0.4303], ["Si", 0.5323, 0.0202, 0.43], ["Si", 0.731, 0.2322, 0.4327], ["Si", 0.4755, 0.4664, 0.4333], ["Si", 0.7662, 0.7604, 0.4324], ["Si", 0.1215, 0.3823, 0.3844], ["Si", 0.3745, 0.1253, 0.3898], ["Si", 0.1195, 0.8704, 0.3859], ["Si", 0.377, 0.6239, 0.3913], ["Si", 0.6215, 0.3701, 0.3889], ["Si", 0.8746, 0.1221, 0.3908], ["Si", 0.6305, 0.8737, 0.3878], ["Si", 0.8731, 0.6223, 0.3889], ["Si", 0.9972, 0.2475, 0.3453], ["Si", 0.2496, 0.9995, 0.3455], ["Si", 0.9957, 0.7451, 0.3436], ["Si", 0.2533, 0.5047, 0.3441], ["Si", 0.4983, 0.2481, 0.3445], ["Si", 0.7524, 0.0008, 0.3446], ["Si", 0.4995, 0.7495, 0.346], ["Si", 0.7475, 0.4975, 0.3457], ["Si", 0.125, 0.125, 0.3015], ["Si", 0.375, 0.375, 0.3015], ["Si", 0.125, 0.625, 0.3015], ["Si", 0.375, 0.875, 0.3015], ["Si", 0.625, 0.125, 0.3015], ["Si", 0.875, 0.375, 0.3015], ["Si", 0.625, 0.625, 0.3015], ["Si", 0.875, 0.875, 0.3015], ["Si", 0.0, 0.0, 0.2584], ["Si", 0.25, 0.25, 0.2584], ["Si", 0.0, 0.5, 0.2584], ["Si", 0.25, 0.75, 0.2584], ["Si", 0.5, 0.0, 0.2584], ["Si", 0.75, 0.25, 0.2584], ["Si", 0.5, 0.5, 0.2584], ["Si", 0.75, 0.75, 0.2584], ["Si", 0.125, 0.375, 0.2153], ["Si", 0.375, 0.125, 0.2153], ["Si", 0.125, 0.875, 0.2153], ["Si", 0.375, 0.625, 0.2153], ["Si", 0.625, 0.375, 0.2153], ["Si", 0.875, 0.125, 0.2153], ["Si", 0.625, 0.875, 0.2153], ["Si", 0.875, 0.625, 0.2153], ["Si", 0.0, 0.25, 0.1723], ["Si", 0.25, 0.0, 0.1723], ["Si", 0.0, 0.75, 0.1723], ["Si", 0.25, 0.5, 0.1723], ["Si", 0.5, 0.25, 0.1723], ["Si", 0.75, 0.0, 0.1723], ["Si", 0.5, 0.75, 0.1723], ["Si", 0.75, 0.5, 0.1723], ["Si", 0.125, 0.125, 0.1292], ["Si", 0.375, 0.375, 0.1292], ["Si", 0.125, 0.625, 0.1292], ["Si", 0.375, 0.875, 0.1292], ["Si", 0.625, 0.125, 0.1292], ["Si", 0.875, 0.375, 0.1292], ["Si", 0.625, 0.625, 0.1292], ["Si", 0.875, 0.875, 0.1292], ["Si", 0.9986, 0.0008, 0.085], ["Si", 0.2515, 0.2485, 0.0848], ["Si", 0.0052, 0.4949, 0.0864], ["Si", 0.2501, 0.7489, 0.0867], ["Si", 0.4989, 0.0022, 0.0877], ["Si", 0.7437, 0.2588, 0.0848], ["Si", 0.5025, 0.4976, 0.0835], ["Si", 0.7515, 0.7501, 0.0861], ["Si", 0.1275, 0.3699, 0.0401], ["Si", 0.382, 0.1274, 0.0424], ["Si", 0.1288, 0.8744, 0.0425], ["Si", 0.3719, 0.6233, 0.0429], ["Si", 0.6272, 0.3831, 0.0345], ["Si", 0.8704, 0.1318, 0.0441], ["Si", 0.6245, 0.8795, 0.0455], ["Si", 0.8791, 0.6214, 0.0453], ["Si", 0.9759, 0.2691, 0.9985], ["Si", 0.2814, 0.9795, 0.0014], ["Si", 0.0237, 0.7196, 0.0028], ["Si", 0.2337, 0.5151, 0.9977], ["Si", 0.5164, 0.2307, 0.9942], ["Si", 0.7235, 0.0273, 0.003], ["Si", 0.4823, 0.7707, 0.0046], ["Si", 0.7872, 0.494, 0.9941], ["La", 0.1083, 0.5964, 0.5272], ["O", 0.7486, 0.8528, 0.6161], ["O", 0.2906, 0.4787, 0.9513], ["O", 0.218, 0.4723, 0.6792], ["La", 0.2252, 0.1578, 0.6044], ["O", 0.5897, 0.5955, 0.5566], ["O", 0.3374, 0.9897, 0.6262], ["O", 0.6791, 0.8877, 0.8677], ["O", 0.8911, 0.0321, 0.8844], ["O", 0.5972, 0.628, 0.8698], ["La", 0.8483, 0.3804, 0.7917], ["Ga", 0.71, 0.2717, 0.5981], ["O", 0.348, 0.0701, 0.7176], ["O", 0.0442, 0.4018, 0.7484], ["La", 0.0131, 0.2216, 0.8742], ["O", 0.3717, 0.8427, 0.8709], ["Ga", 0.5744, 0.5066, 0.7351], ["O", 0.0404, 0.0047, 0.475], ["Ga", 0.3812, 0.4242, 0.6657], ["O", 0.1245, 0.6274, 0.4448], ["O", 0.4851, 0.9591, 0.4743], ["O", 0.3807, 0.2757, 0.6371], ["O", 0.0556, 0.0073, 0.727], ["Ga", 0.9553, 0.021, 0.7744], ["O", 0.109, 0.2213, 0.6791], ["Ga", 0.1835, 0.6198, 0.6517], ["O", 0.7556, 0.6047, 0.6427], ["O", 0.159, 0.0205, 0.5478], ["O", 0.5337, 0.6522, 0.7035], ["O", 0.7913, 0.9585, 0.9645], ["La", 0.9684, 0.6744, 0.7462], ["O", 0.3801, 0.1401, 0.5394], ["Ga", 0.7742, 0.4579, 0.6691], ["O", 0.1776, 0.2258, 0.4677], ["La", 0.5242, 0.1773, 0.6844], ["La", 0.742, 0.4875, 0.5188], ["O", 0.6285, 0.127, 0.4481], ["O", 0.9458, 0.4306, 0.6551], ["O", 0.8505, 0.584, 0.8007], ["La", 0.2776, 0.8396, 0.5795], ["O", 0.8841, 0.0613, 0.5412], ["O", 0.04, 0.7951, 0.5509], ["O", 0.7389, 0.4664, 0.7265], ["Ga", 0.4256, 0.9987, 0.7667], ["O", 0.1167, 0.9425, 0.8812], ["O", 0.6471, 0.1128, 0.6105], ["La", 0.7149, 0.7408, 0.8165], ["O", 0.2346, 0.2551, 0.889], ["O", 0.7828, 0.5682, 0.95], ["O", 0.0611, 0.7133, 0.6779], ["La", 0.015, 0.9848, 0.9489], ["O", 0.6267, 0.9778, 0.6891], ["Ga", 0.54, 0.5029, 0.8372], ["O", 0.6213, 0.1244, 0.9834], ["O", 0.1062, 0.5758, 0.6028], ["La", 0.6957, 0.0914, 0.8462], ["O", 0.4734, 0.3873, 0.713], ["La", 0.919, 0.7248, 0.6153], ["La", 0.3343, 0.0544, 0.8847], ["Ga", 0.4767, 0.2532, 0.805], ["O", 0.8857, 0.3824, 0.9843], ["O", 0.5292, 0.5024, 0.4794], ["O", 0.341, 0.8325, 0.7521], ["O", 0.3783, 0.8698, 0.9871], ["La", 0.4911, 0.7214, 0.5013], ["O", 0.0129, 0.2028, 0.9546], ["La", 0.2022, 0.4806, 0.8164], ["O", 0.3007, 0.0324, 0.8062], ["O", 0.8529, 0.3248, 0.5731], ["O", 0.0894, 0.9896, 0.6363], ["O", 0.1897, 0.6407, 0.8717], ["Ga", 0.9621, 0.8979, 0.8598], ["O", 0.6779, 0.3327, 0.6506], ["Ga", 0.9813, 0.4306, 0.5947], ["O", 0.452, 0.2671, 0.9496], ["La", 0.3914, 0.6688, 0.9056], ["O", 0.0255, 0.4294, 0.8532], ["O", 0.4411, 0.5239, 0.625], ["O", 0.3206, 0.6192, 0.5377], ["La", 0.7288, 0.7765, 0.9278], ["O", 0.5368, 0.1346, 0.7679], ["O", 0.5204, 0.6034, 0.7844], ["Ga", 0.0717, 0.383, 0.6917], ["O", 0.1539, 0.6536, 0.7802], ["Ga", 0.3481, 0.353, 0.9137], ["O", 0.5651, 0.8803, 0.7708], ["O", 0.7963, 0.7976, 0.7435], ["Ga", 0.0054, 0.0804, 0.6748], ["O", 0.2293, 0.0319, 0.9573], ["O", 0.7877, 0.2936, 0.4749], ["O", 0.0262, 0.1555, 0.8011], ["Ga", 0.7048, 0.937, 0.7383], ["O", 0.3032, 0.736, 0.6433], ["O", 0.9667, 0.7695, 0.9584], ["La", 0.4329, 0.4361, 0.5597], ["O", 0.3256, 0.3162, 0.7915], ["O", 0.9066, 0.5605, 0.5619], ["Ga", 0.7362, 0.9985, 0.6426], ["Ga", 0.0046, 0.9516, 0.5346], ["O", 0.8942, 0.7481, 0.8746], ["O", 0.4, 0.4633, 0.8698], ["La", 0.2711, 0.0365, 0.4862], ["La", 0.2155, 0.8222, 0.8196], ["O", 0.9901, 0.8742, 0.8026], ["O", 0.8174, 0.2622, 0.8497], ["O", 0.7079, 0.697, 0.474], ["O", 0.8442, 0.0945, 0.6712], ["O", 0.3612, 0.3723, 0.4448], ["La", 0.2355, 0.9026, 0.6857], ["O", 0.4805, 0.8568, 0.5577], ["O", 0.1227, 0.6144, 0.9835], ["O", 0.8703, 0.8643, 0.4458], ["O", 0.7885, 0.0428, 0.775], ["O", 0.6078, 0.3125, 0.5531], ["La", 0.1959, 0.1852, 0.7564], ["La", 0.9761, 0.2331, 0.5128], ["La", 0.0058, 0.5885, 0.9022], ["O", 0.1007, 0.3396, 0.5652], ["O", 0.5982, 0.3787, 0.8044], ["O", 0.5392, 0.7155, 0.9612], ["O", 0.2727, 0.8031, 0.4734], ["La", 0.5657, 0.0653, 0.5427], ["Ga", 0.4797, 0.741, 0.7483], ["O", 0.4945, 0.1715, 0.8565], ["La", 0.5705, 0.6992, 0.6255], ["O", 0.9797, 0.4687, 0.4772]]}, "definitions": "The barrier for holes is the channel's valence edge less the insulator's, and that for electrons is the insulator's conduction edge less the channel's. By our own rule, the glass's valence edge passes over one filled level for every 20 anions, which in oxides usually puts it 0.2 to 0.7 eV under the highest, and with nitrogen can put it further. Its conduction edge passes over up to as many empty levels that are spread over fewer than ten atoms.", "run_times": ["r²SCAN and HSE06 on the channel's crystal in our DFT code (8 atoms): 26 s on 16 vCPUs (Intel Xeon).", "melt, quench and vibrations of the glass with PET-MAD, 6 runs (100 atoms): 925 to 2,149 s each on 4 vCPUs (AMD EPYC, Intel Xeon).", "r²SCAN relaxation of the glass in our DFT code, 6 runs (100 atoms): 144 to 600 s each on 16 vCPUs (AMD EPYC).", "levels of the glass in our DFT code, once with HSE06 and twice with dielectric-dependent PBE0, 6 runs (100 atoms): 343 to 1,923 s each on 16 vCPUs (AMD EPYC, Intel Xeon).", "melt and quench of the insulator on the channel with PET-MAD, 10 runs (214 atoms): 985 to 3,556 s each on 16 vCPUs (AMD EPYC).", "r²SCAN relaxation of the stack in our DFT code, 10 runs (214 atoms): 149 to 768 s each on 16 vCPUs (AMD EPYC, Intel Xeon)."]}